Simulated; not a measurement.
{"formula": "Ti4C2BiSb", "space_group": "P-6m2", "property": "plasma frequency and Fermi velocity", "method": {"name": "r²SCAN", "program": "The DFT code and BoltzTraP2 26.3.1", "known_error": "In our tests on 28 metals, its plasma frequencies missed the measured ones by 13% in the median and were mostly too high, most of all in the magnets Fe and FeSn, at 1.7 and 2.6 times the measured."}, "notes": ["BoltzTraP2 interpolated the bands from 320 irreducible k-points. The sums over the Fermi surface are at 300 K, without spin–orbit coupling. The plasma frequency is Drude's, unscreened. All electrons are taken to have one mean free path λ, which isn't calculated. Correlations that make electrons heavier are left out."], "structure": {"cell": {"a": 3.265, "c": 13.349}, "sites": [["Ti", "2g", 0, 0, 0.3363], ["Ti", "2h", "1/3", "2/3", 0.1772], ["C", "2i", "2/3", "1/3", 0.2549], ["Bi", "1a", 0, 0, 0], ["Sb", "1d", "1/3", "2/3", 0.5]], "relaxed_in": "r²SCAN", "starting_structure": "a calculated one from the Open Quantum Materials Database"}, "values": {"plasma_frequency_eV": 4.82, "rms_fermi_velocity_1e5_m_per_s": 4.58, "resistivity_times_mean_free_path_1e-16_ohm_m2": 10.4, "lowest_plasma_frequency_eV": 2.57, "highest_plasma_frequency_eV": 5.61, "resistivity_times_mean_free_path_along_best_axis_1e-16_ohm_m2": 7.62, "resistivity_times_mean_free_path_along_worst_axis_1e-16_ohm_m2": 39.1}, "ground_state": {"method": "r²SCAN", "program": "dft", "energy_above_hull_meV_per_atom": 47, "magnetic_order": "none"}, "notes_on_the_results": {"notes": ["The plasma frequency is 5.61 eV in the ab plane and 2.57 along c, with a root mean square of 4.82. On their own k-mesh, these sums have 0.65 states per eV and atom at the Fermi level.", "The resistivity times λ is 7.62 × 10⁻¹⁶ Ω m² in the ab plane and 39.1 along c, with a harmonic mean of 10.4."]}, "run_times": {"this_property": ["r²SCAN single point with band energies, 2 runs (8 atoms, 432 k-points): 16 s (bands at 72 k-points) and 20 s (bands at 132 k-points) on 4 vCPUs (AMD EPYC).", "r²SCAN single point with band energies, 3 runs (8 atoms, 432 k-points, bands at 320 k-points): 11 to 16 s each on 16 vCPUs (AMD EPYC), summing to 43 s.", "BoltzTraP2, band interpolation and Boltzmann transport, 3 runs (8 atoms, 8 bands): from 5 s (132 irreducible k-points) to 6 s (72 irreducible k-points) on 4 vCPUs (AMD EPYC), summing to 16 s.", "Together these used 15 vCPU-minutes."]}}